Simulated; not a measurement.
{"formula": "AgSnAsS4", "space_group": "Imma", "property": "relaxed structure and formation energy", "method": {"name": "r²SCAN", "program": "dft", "known_error": "On compounds other than oxides and halides in our tests, it missed measured formation enthalpies by 0.06 eV per atom and volumes by 1.6% on average. Its competing phases and elements may have used any of our builds. Put on one zero, their energies agreed within 0.13 meV per atom in nine of ten, but about one magnetic run in fifty ended in another state."}, "notes": ["A learned potential took the relaxation's first steps, and DFT finished it. No distortion of lower symmetry was looked for, except any that an order of spins or orbitals brings, so the crystal may be unstable against one.", "The values with spin–orbit coupling rest on a further run, with no atom moved. All the others leave it out.", "The hull is built from a list of measured and predicted phases of these elements, in the same method. Most of those were relaxed by a learned potential and then loosely by DFT, which in a few left the potential's cell as it was.", "In our tests the cohesive energies of 22 transition metals missed by 0.4 eV per atom on average, and a compound carries its elements' errors in proportion.", "A label such as S1 counts that element's sites, in the structure's order.", "Our list of phases has no other structure of this formula, so none was compared.", "r²SCAN puts Cu's and Ag's filled d levels too high, so such a compound's gap is typically 0.6 to 1.1 eV too narrow, and can close."], "caution": "Some of these results are doubtful; see the notes after them.", "values": {"formation_energy_eV_per_atom": -0.259, "energy_above_hull_meV_per_atom": 53, "cohesive_energy_eV_per_atom": 3.23, "band_gap_eV": 0.58, "gap_is_direct": false, "least_direct_gap_eV": 0.92, "density_g_per_cm3": 4.6, "volume_Å3_per_atom": 22.17, "magnetic_order": "none", "formation_energy_with_spin_orbit_eV_per_atom": -0.256, "band_gap_with_spin_orbit_eV": 0.59, "least_direct_gap_with_spin_orbit_eV": 0.91, "dimensions_of_bonding": 3, "is_polar": false, "nearest_neighbours_Å": {"Ag–S": 2.48, "Sn–S": 2.55, "As–S": 2.6}, "neighbours": {"Ag": "4 S (2 at 2.48 and 2 at 2.52 Å) [AgS₄ tetrahedron]", "Sn": "6 S (2 at 2.55 and 4 at 2.60 Å) [SnS₆ octahedron, angles 85 to 95°]", "As": "6 S (4 at 2.60 and 2 at 2.61 Å) [AsS₆ octahedron, angles 85 to 95°]", "S1": "1 Ag at 2.48 Å, 1 Sn at 2.55 Å and 2 As at 2.60 Å", "S2": "1 Ag at 2.52 Å, 2 Sn at 2.60 Å and 1 As at 2.61 Å"}, "shortest_distances_of_other_pairs_Å": {"Sn–Sn": 3.84}, "lowest_mixture_of_other_formulas": [{"formula": "AgAsS2", "space_group": "R-3", "share_of_atoms": 0.571, "formation_energy_eV_per_atom": -0.177, "structure_is_from": "the Materials Project"}, {"formula": "SnS2", "space_group": "P-3m1", "share_of_atoms": 0.429, "formation_energy_eV_per_atom": -0.492, "structure_is_from": "the Materials Project"}], "energy_above_that_mixture_meV_per_atom": 53}, "structure": {"cell": {"a": 7.584, "b": 7.677, "c": 10.659}, "sites": [["Ag", "4e", 0, 0.25, 0.6339], ["Sn", "4a", 0, 0, 0], ["As", "4c", 0.25, 0.25, 0.25], ["S", "8h", 0, 0.0196, 0.2384], ["S", "8i", 0.2315, 0.25, 0.0051]], "relaxed_in": "r²SCAN", "before_relaxation": {"source": "a calculated one from the Alexandria database", "space_group": "Imma", "cell": {"a": 7.642, "b": 7.74, "c": 10.738}, "sites": [["Ag", "4e", 0, 0.25, 0.634], ["Sn", "4a", 0, 0, 0], ["As", "4c", 0.25, 0.25, 0.25], ["S", "8h", 0, 0.0205, 0.2388], ["S", "8i", 0.2317, 0.25, 0.0056]]}}, "notes_on_the_results": {"notes": ["With a gap as narrow as this crystal's, r²SCAN can put the wrong valley lowest, as it does in Ge.", "Through its 4 S, Ag shares corners with 6 Sn and 6 As. Through its 6 S, Sn shares edges with 2 Sn and 4 As, and corners with 6 Ag. Through its 6 S, As shares edges with 4 Sn and 2 As, and corners with 6 Ag.", "The formation energy is relative to fcc Ag, grey Sn, black As (not its usual form) and orthorhombic S₈.", "No moments survive from a start with parallel spins.", "The band gap is indirect, from a point near k = (0.37, 0.53, 0.03) to Γ. The least direct gap lies at Γ. Here k is in the reciprocal axes of the conventional cell."]}, "run_times": {"relaxation_and_ground_state": ["The learned potential PET-MAD, first guess at the structure, which DFT may not use (14 atoms): 12 s on 4 vCPUs (AMD EPYC).", "r²SCAN single point, 4 runs (14 atoms): from 10 s (48 k-points) to 20 s (128 k-points) on 4 vCPUs (AMD EPYC), summing to 60 s.", "r²SCAN relaxation (14 atoms, 4×4×4 k-mesh, 5 steps): 16 s on 16 vCPUs (AMD EPYC).", "r²SCAN single point with band energies (14 atoms, 4×4×4 k-mesh, bands at 93 k-points): 8 s on 16 vCPUs (AMD EPYC).", "r²SCAN single point with band energies, 2 runs (14 atoms, 4×4×4 k-mesh): 17 s (bands at 30 k-points) and 23 s (bands at 35 k-points) on 4 vCPUs (AMD EPYC).", "r²SCAN+SOC single point with band energies (14 atoms, 48 k-points, bands at 11 k-points): 14 s on 16 vCPUs (AMD EPYC).", "Together these used 18 vCPU-minutes."]}}